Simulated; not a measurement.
{"formula": "BAs", "space_group": "P6_3mc", "property": "surface energy and band edges", "of": {"face": "(0 0 0 1)", "terminations": ["As, with B at 0.70 Å beneath it as cut", "B, with As at 0.70 Å beneath it as cut"]}, "method": {"name": "r²SCAN on a slab", "program": "dft"}, "notes": ["The cut breaks 10.2 B–As (2.09 Å) bonds per nm², for the two new faces together.", "The slab's two sides differ, so its energy and stress are their means, and any pair of numbers is in the order of the terminations.", "The slab is bare and stoichiometric. A learned potential (PET-OMat) chose its cut.", "The remaining notes are on the crystal's structure and ground state.", "The gap in r²SCAN is typically 20 to 30% too narrow, by our tests."], "caution": "Some of these results are doubtful; see the notes after them.", "structure": {"cell": {"a": 3.366, "c": 5.574}, "sites": [["B", "2b", "1/3", "2/3", 0], ["As", "2b", "1/3", "2/3", 0.3742]], "relaxed_in": "r²SCAN", "starting_structure": "a calculated one from the Alexandria database", "slab": {"atoms": 16, "thickness_A": 22.3, "surface_cell": {"a": 3.37, "b": 3.37, "gamma": 120.0}}}, "values": {"mean_surface_energy_J_per_m2": null, "ionisation_energy_eV": null, "electron_affinity_eV": null}, "ground_state": {"method": "r²SCAN", "program": "dft", "energy_above_hull_meV_per_atom": 30, "magnetic_order": "none"}, "notes_on_the_results": {"notes": ["As cut, the slab has an electric field inside, from a polar cut or from charge that passes between its sides, and it wasn't relaxed. Another termination of this face needn't have one. Such a field tilts a slab's levels, and makes its energy depend on its thickness. So its figures are unreliable, and none is given as a value.", "The remaining notes are on the crystal's structure and ground state.", "Another structure of this formula, a measured one (COD 9008833) in space group F-43m, lies 12 meV per atom below the crystal."], "on_the_method": {"known_error": "None applies, since it gives no value."}}, "run_times": {"this_property": ["The learned potential PET-OMat, first guess at the structure, which DFT may not use (4 atoms): 11 s on 4 vCPUs (AMD EPYC).", "The learned potential PET-OMat, screening and relaxations of candidate slabs, 4 runs (at most 128 atoms): from 19 s (1 face) to 2.9 min (12 faces) on 16 vCPUs, summing to 4.5 min.", "r²SCAN relaxation in a fixed cell (20 atoms, 15 k-points, cell with vacuum, 4 steps): 24 s on 4 vCPUs (Intel Xeon).", "r²SCAN relaxation in a fixed cell, 6 runs (cell with vacuum): from 7 s (40 atoms, 9 k-points, 4 steps) to 89 s (24 atoms, 66 k-points, 6 steps) on 16 vCPUs, summing to 3.7 min.", "r²SCAN single point, 12 runs: from 5 s (4 atoms, 180 k-points) to 81 s (4 atoms, 3,978 k-points) on 4 vCPUs (Intel Xeon), summing to 4.4 min.", "r²SCAN single point, 8 runs (cell with vacuum): from 6 s (24 atoms, 24 k-points) to 2.0 min (32 atoms, 153 k-points) on 16 vCPUs, summing to 6.9 min.", "r²SCAN single point with band energies, 2 runs (cell with vacuum): 17 s (28 atoms, 54 k-points, bands at 37 k-points) and 77 s (40 atoms, 30 k-points, bands at 28 k-points) on 16 vCPUs.", "r²SCAN single point with band energies, 2 runs (4 atoms, bands at 1 k-point): 5 s (320 k-points) and 5 s (144 k-points) on 4 vCPUs (Intel Xeon).", "HSE06 single point with band energies (4 atoms, 320 k-points, bands at 1 k-point): 12 s on 16 vCPUs (AMD EPYC).", "HSE06 single point, 3 runs (cell with vacuum): from 12 s (20 atoms, 15 k-points) to 2.5 min (24 atoms, 24 k-points) on 16 vCPUs, summing to 3.0 min.", "Together these used 5.6 vCPU-hours.", "These runs were for 4 cuts of its faces together."]}}